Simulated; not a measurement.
{"formula": "AgAuTe4", "space_group": "P2/c", "property": "the optical frequencies, with the atoms that move in each", "method": {"name": "lattice dynamics at Γ, starting from the crystal as relaxed in RPBE", "program": "our DFT code", "run_in": "RPBE", "as_run": ["Our DFT code calculated the vibrations at Γ by perturbation theory in RPBE, for the relaxed crystal."], "in_general": "The harmonic frequencies at the zone centre of the primitive cell are calculated in the ground state's own method and magnetic order, for a metal or an insulator. They leave out the longitudinal shift, anharmonicity and the rest of the zone, so they can't show that a crystal is stable. Against 15 or more crystals' measurements, r²SCAN's and HSE06's highest frequency was typically 2 or 3% off, more if soft. Our DFT code gives the force constants, or VASP the forces on displaced atoms, from which our own scripts take them. The scripts impose the crystal's symmetry and the acoustic sum rule, and find the modes."}, "notes": ["Our DFT code calculated the vibrations at Γ by perturbation theory in RPBE, for the relaxed crystal."], "values": {"lowest_optical_vibration_at_Γ_in_cm⁻¹": 35, "highest_vibration_at_Γ_without_the_longitudinal_shift_in_cm⁻¹": 160}, "structure": {"cell": {"a": 9.192, "b": 4.858, "c": 10.348, "beta": 123.61}, "sites": [["Ag", "2e", 0, 0.023, 0.25], ["Au", "2b", 0.5, 0.5, 0], ["Te", "4g", 0.207, 0.4525, 0.2083], ["Te", "4g", 0.3042, 0.1264, 0.0408]], "relaxed_in": "RPBE", "starting_structure": "a measured one from the Crystallography Open Database"}, "notes_on_the_results": {"notes": ["Optical vibrations at Γ in cm⁻¹, each with the element that has the largest share of its kinetic energy: 35 (82% Ag), 35 (88% Te), 40 (43% Te), 42 (68% Ag), 44 (86% Ag), 44 (39% Te), 46 (51% Te), 49 (100% Te), 52 (55% Te), 53 (67% Te), 62 (56% Au), 65 (43% Te), 66 (55% Au), 70 (89% Te), 72 (85% Te), 82 (84% Te), 86 (58% Te), 90 (99% Te), 102 (94% Te), 105 (99% Te), 109 (99% Te), 116 (100% Te), 117 (86% Te), 125 (51% Ag), 130 (63% Te), 143 (63% Te), 144 (99% Te), 146 (89% Te), 149 (100% Te), 150 (59% Te), 154 (87% Te), 158 (51% Te), 160 (53% Au).", "Each element's frequency in cm⁻¹, if one of its atoms moved in every primitive cell, all in step, with the other atoms held, as a root mean square over sites and directions: Ag 69, Au 100 and Te 102. The root mean square of all the frequencies at Γ, with the three acoustic ones as zero, is 97 cm⁻¹."]}, "run_times": {"this_calculation": ["Our DFT code, RPBE DFPT Γ-point phonons with their ground state (12 atoms, 250 k-points): 23 min on 16 vCPUs (AMD EPYC)."]}}